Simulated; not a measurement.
{"formula": "SnGeF6", "space_group": "C2/c", "property": "relaxed structure and formation energy", "method": {"name": "r²SCAN", "program": "dft", "known_error": "On oxides and halides in our tests, it missed measured formation enthalpies by 0.07 eV per atom and volumes by 1% on average. Its competing phases and elements may have used any of our builds. Put on one zero, their energies agreed within 0.13 meV per atom in nine of ten, but about one magnetic run in fifty ended in another state."}, "notes": ["A learned potential took the relaxation's first steps, and DFT finished it. No distortion of lower symmetry was looked for, except any that an order of spins or orbitals brings, so the crystal may be unstable against one.", "The values with spin–orbit coupling rest on a further run, with no atom moved. All the others leave it out.", "The hull is built from a list of measured and predicted phases of these elements, in the same method. Most of those were relaxed by a learned potential and then loosely by DFT, which in a few left the potential's cell as it was.", "A label such as F1 counts that element's sites, in the structure's order.", "The formation energy is relative to grey Sn, diamond Ge and F₂ molecules.", "Our list of phases has no other structure of this formula, so none was compared.", "The gap of a halide in r²SCAN is typically 25 to 35% too narrow, by our tests."], "structure": {"cell": {"a": 9.547, "b": 4.947, "c": 9.565, "beta": 103.26}, "sites": [["Sn", "4e", 0, 0.2384, 0.25], ["Ge", "4c", 0.25, 0.25, 0], ["F", "8f", 0.09, 0.4067, 0.8837], ["F", "8f", 0.1474, 0.0438, 0.5096], ["F", "8f", 0.1977, 0.3847, 0.1568]], "relaxed_in": "r²SCAN", "before_relaxation": {"source": "a calculated one from the Alexandria database", "space_group": "C2/c", "cell": {"a": 9.682, "b": 5.209, "c": 9.635, "beta": 103.53}, "sites": [["Sn", "4e", 0, 0.2401, 0.25], ["Ge", "4c", 0.25, 0.25, 0], ["F", "8f", 0.0908, 0.4134, 0.8878], ["F", "8f", 0.1447, 0.0344, 0.5002], ["F", "8f", 0.2006, 0.3655, 0.1624]]}}, "values": {"formation_energy_eV_per_atom": -2.583, "energy_above_hull_meV_per_atom": 0, "cohesive_energy_eV_per_atom": 4.14, "band_gap_eV": 5.01, "gap_is_direct": true, "least_direct_gap_eV": 5.01, "density_g_per_cm3": 4.61, "volume_Å3_per_atom": 13.74, "magnetic_order": "none", "formation_energy_with_spin_orbit_eV_per_atom": -2.578, "band_gap_with_spin_orbit_eV": 4.98, "least_direct_gap_with_spin_orbit_eV": 4.98, "dimensions_of_bonding": 3, "is_polar": false, "nearest_neighbours_Å": {"Ge–F": 1.77, "Sn–F": 2.23}, "neighbours": {"Sn": "6 F (2 at 2.23, 2 at 2.38 and 2 at 2.73 Å) [4 more F at 3.27 to 3.32 Å]", "Ge": "6 F (2 at 1.77, 2 at 1.81 and 2 at 1.84 Å) [GeF₆ octahedron]", "F1": "1 Ge at 1.84 Å and 1 Sn at 2.23 Å (Ge–F–Sn 147°)", "F2": "1 Ge at 1.77 Å and 1 Sn at 2.73 Å (Ge–F–Sn 115°)", "F3": "1 Ge at 1.81 Å and 1 Sn at 2.38 Å (Ge–F–Sn 126°)"}, "shortest_distances_of_other_pairs_Å": {"Sn–Ge": 3.75}, "lowest_mixture_of_other_formulas": [{"formula": "Sn2GeF8", "space_group": "C2/m", "share_of_atoms": 0.688, "formation_energy_eV_per_atom": -2.528, "structure_is_from": "Alexandria"}, {"formula": "GeF4", "space_group": "Cmce", "share_of_atoms": 0.312, "formation_energy_eV_per_atom": -2.532, "structure_is_from": "our own calculations"}], "energy_above_that_mixture_meV_per_atom": -54}, "notes_on_the_results": {"notes": ["Through its 6 F, Sn shares corners with 6 Ge. Through its 6 F, Ge shares corners with 6 Sn.", "The GeF₄ in the mixture lies 4 meV per atom below a measured form, which is in space group I-43m (COD 1530188).", "The relaxed crystal is itself among the listed phases, one from Alexandria.", "No moments survive from a start with parallel spins.", "The band gap is direct, at the zone-boundary point k = (1, 0, 0). Here k is in the reciprocal axes of the conventional cell."]}, "run_times": {"relaxation_and_ground_state": ["The learned potential PET-MAD, first guess at the structure, which DFT may not use (16 atoms): 14 s on 4 vCPUs (AMD EPYC).", "r²SCAN single point, 2 runs (16 atoms): 7 s (30 k-points) and 16 s (50 k-points, spin-polarised) on 4 vCPUs (AMD EPYC).", "r²SCAN single point (16 atoms, 200 k-points): 9 s on 16 vCPUs (AMD EPYC).", "r²SCAN relaxation (16 atoms, 50 k-points, 7 steps): 8 s on 16 vCPUs (AMD EPYC).", "r²SCAN single point with band energies (16 atoms, 50 k-points, bands at 102 k-points): 6 s on 16 vCPUs (AMD EPYC).", "r²SCAN single point with band energies (16 atoms, 50 k-points, bands at 14 k-points): 11 s on 4 vCPUs (AMD EPYC).", "r²SCAN+SOC single point with band energies (16 atoms, 30 k-points, bands at 12 k-points): 11 s on 16 vCPUs (AMD EPYC).", "Together these used 12 vCPU-minutes."]}}